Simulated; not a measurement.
{"formula": "Co2ZnGa2", "space_group": "P4/mbm", "property": "magnetic ordering temperature, exchange couplings and magnons", "method": {"name": "r²SCAN linear response, with a classical Monte Carlo", "program": "The DFT code and UppASD 6.0.2"}, "notes": ["These values belong to the calculated collinear order, which may well not be the real one, and another order would have others.", "The spins are turned slightly, with all the electrons free to relax, and the energy is mapped on E = −Σ J e·e over pairs of unit vectors, so a positive J favours parallel spins.", "The Curie–Weiss temperature is much rougher than an ordering temperature, and can have the wrong sign where couplings compete.", "A coupling's neighbours are the number of such pairs that an atom of its first site has, on average.", "The remaining notes are on the crystal's structure and ground state.", "r²SCAN puts the magnetic metals Cr, Fe and Co too low in energy beside many of their compounds, so one that has been made can seem unstable, most of all where that element is among its competing phases.", "r²SCAN can give a metal moments that are too large, or that the real one lacks, and can choose the wrong order."], "caution": "Some of these results are doubtful; see the notes after them.", "values": {"curie_temperature_K": 316, "mean_field_temperature_K": 415, "curie_weiss_temperature_K": 415, "model_keeps_the_order": true, "magnon_bandwidth_meV": 462, "spin_wave_stiffness_meV_Å2": 786, "exchange_stiffness_pJ_per_m": 8.6, "mean_spins_with_what_they_induce_μB": {"Co": 0.88}, "chief_couplings": [{"pair": "Co–Co", "distance_Å": 2.72, "neighbours": 1, "J_meV": 32.8}, {"pair": "Co–Co", "distance_Å": 3.08, "neighbours": 2, "J_meV": 20.8}, {"pair": "Co–Co", "distance_Å": 3.49, "neighbours": 4, "J_meV": 0.18}, {"pair": "Co–Co", "distance_Å": 4.11, "neighbours": 2, "J_meV": -1.2}, {"pair": "Co–Co", "distance_Å": 4.66, "neighbours": 8, "J_meV": 1.1}, {"pair": "Co–Co", "distance_Å": 4.94, "neighbours": 2, "J_meV": 3.6}, {"pair": "Co–Co", "distance_Å": 6.47, "neighbours": 4, "J_meV": -2.7}, {"pair": "Co–Co", "distance_Å": 8.43, "neighbours": 4, "J_meV": 2.1}]}, "structure": {"cell": {"a": 6.471, "c": 3.083}, "sites": [["Co", "4g", 0.1484, 0.6484, 0], ["Zn", "2a", 0, 0, 0], ["Ga", "4h", 0.3503, 0.8503, 0.5]], "relaxed_in": "r²SCAN", "starting_structure": "a calculated one from the Alexandria database"}, "ground_state": {"method": "r²SCAN", "program": "dft", "energy_above_hull_meV_per_atom": 93, "magnetic_order": "ferromagnetic"}, "notes_on_the_results": {"notes": ["In this calculation it is a metal.", "All of one atom's couplings add up to: Co +107 meV. The model fades them out between 12 and 24 Å, and each sum is of the faded ones, though the chief couplings are given whole. Couplings that aren't listed change these sums markedly.", "In the model this order is stable against every small turn, so no spiral, canting or other order lies lower.", "Moments this small change their size as they turn, which the model leaves out, so the temperatures may be wrong by a factor of two or more.", "The magnons are from linear spin-wave theory without anisotropy. Their stiffness is the geometric mean of three principal values that run from 710 to 950 meV Å². The higher magnons would be broadened by the electrons' spin flips. The model holds these small moments at a fixed size, so its magnons may be far off.", "The response is on a k-mesh of 768 points, with a smearing of 0.1 eV.", "A metal's distant couplings converge slowly. In our test on 142 metals of up to 16 atoms, by the force theorem, a k-mesh 1.5 times as fine, with the couplings faded out by 36 Å, changed the mean-field temperature by a median 1%. It changed those stiffnesses and magnon speeds that we would give as values by a median 3%, and one in ten by over 14%, and it reversed the order's stability against small turns in 9 of the metals."]}, "run_times": {"this_property": ["r²SCAN single point (10 atoms, 108 k-points, spin-polarised, light settings): 9 s on 4 vCPUs (Intel Xeon).", "r²SCAN single point with exchange couplings (10 atoms, 768 k-points, spin-polarised): 6.5 min on 8 vCPUs (Intel Xeon).", "UppASD, classical Heisenberg Monte Carlo temperature scan with the model's ground state and spin waves (4 spins and 3,622 couplings per cell, supercells of some thousands of spins): 6.8 min on 4 vCPUs (AMD EPYC).", "Together these used 80 vCPU-minutes."]}}